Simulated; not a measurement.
{"formula": "Au3Bi4", "space_group": "C2/m", "property": "electric field gradients and quadrupole couplings", "method": {"name": "r²SCAN+rVV10", "program": "dft", "known_error": "These runs use's own PAW data, which differ from the ground state's."}, "notes": ["Spin–orbit coupling is left out, which can move the gradients at and beside Au and Bi. In our tests it moved some heavy elements' by next to nothing, and Bi's in Bi₂Se₃ by over half."], "caution": "Some of these results are doubtful; see the notes after them.", "values": {"sites": {"Au1": {"Vzz_1e21_V_per_m2": 5.5, "asymmetry": 0.02, "isotope": "197Au", "quadrupole_coupling_size_MHz": 72.7, "highest_NQR_line_MHz": 36.4}, "Au2": {"Vzz_1e21_V_per_m2": 8.84, "asymmetry": 0.01, "isotope": "197Au", "quadrupole_coupling_size_MHz": 117, "highest_NQR_line_MHz": 58.4}, "Bi1": {"Vzz_1e21_V_per_m2": 5.49, "asymmetry": 0.08, "Vzz_axis": "at 59° to its shortest bond (to Au)", "isotope": "209Bi", "quadrupole_coupling_size_MHz": 56.0, "highest_NQR_line_MHz": 9.33}, "Bi2": {"Vzz_1e21_V_per_m2": 1.56, "asymmetry": 0.1, "Vzz_axis": "along c", "isotope": "209Bi", "quadrupole_coupling_size_MHz": 15.9, "highest_NQR_line_MHz": 2.65}}}, "structure": {"cell": {"a": 7.376, "b": 4.238, "c": 12.105, "beta": 101.26}, "sites": [["Au", "2a", 0, 0, 0], ["Au", "4i", 0.1488, 0, 0.4454], ["Bi", "4i", 0.2931, 0, 0.8769], ["Bi", "4i", 0.4443, 0, 0.3281]], "relaxed_in": "r²SCAN+rVV10", "starting_structure": "a calculated one from the Alexandria database"}, "ground_state": {"method": "r²SCAN+rVV10", "program": "dft", "energy_above_hull_meV_per_atom": 23, "magnetic_order": "none"}, "notes_on_the_results": {"notes": ["The gradients are for atoms at rest. Vzz is the tensor's principal value of largest size. A coupling is the size of eQVzz/h, for the isotope's tabulated quadrupole moment Q (Stone, IAEA, INDC(NDS)-0833, 2021, and for Bi arXiv:2503.19488). A site's number counts its element's sites in the structure's order.", "At Bi1, a coarser mesh of k-points changes the gradient by 6%.", "At Bi2, a coarser mesh of k-points changes the gradient by 14%.", "By Löwdin's projections in the DFT code, Bi1's p orbital along the axis of Vzz holds 1.04 electrons, and the two across it 1.10 each on average; Bi2's p orbital along the axis of Vzz holds 1.07 electrons, and the two across it 1.09 each on average. These counts move charge from anions to cations, so they compare only between sites with like neighbours, and to about 0.03 electron. In our tests an imbalance of under 0.2 electron followed the gradient poorly.", "The gradient at Au1 and Au2 is less sure than the known error says. Those of linear gold(I) were 11 to 38% too small, and those of square-planar gold(III) up to 1.9 mm/s off, most of all where the measured one is near zero.", "At Au1 and Au2, a coarser mesh of k-points may change the gradient by up to a quarter, or by 0.04 × 10²¹ V/m² where it is small.", "The remaining notes are on the crystal's structure and ground state.", "The crystal's structure is within 0.1 Å of space group R-3m."]}, "run_times": {"this_property": ["r²SCAN+rVV10 single point with electric field gradients (7 atoms, 2,166 k-points): 53 s on 16 vCPUs (Intel Xeon).", "r²SCAN+rVV10 single point with electric field gradients on a coarser k-mesh as a check (7 atoms, 1,125 k-points): 2.7 min on 4 vCPUs (Intel Xeon).", "r²SCAN+rVV10 single point (7 atoms, 540 k-points): 14 s on 16 vCPUs (AMD EPYC).", "Together these used 29 vCPU-minutes."]}}